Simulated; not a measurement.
{"material": "amorphous In₇₅Zn₂₅ oxide", "family": "amorphous oxide semiconductors", "design": {"base": "In", "second": "Zn", "second_percent": 25, "third": null, "third_percent": 0, "fourth": null, "fourth_percent": 0}, "nominal_atomic_percent": {"In": 31.58, "O": 57.89, "Zn": 10.53}, "method": "One cell of this glass, which learned potentials quenched from the melt and DFT then relaxed. One cell's values scatter about the glass's. Springs kept the hot anions from pairing. So fast a quench leaves more disorder than a real glass has, and the composition may really crystallise or unmix. VASP then calculated the cells in r²SCAN+rVV10 at one k-point, without spin. A cell counts as relaxed if no force is over 0.15 eV/Å. A learned potential proposes how the ions follow a strain or a field, and directions in which it slides are pinned. That can leave one cell's modulus a fifth too high. The moduli are Voigt's averages, an upper bound. Neighbours are counted within 1.32 times the cation's usual distance to its three nearest anions, and their means are over the cations. The mean bond length averages each kind of bond's median. The formation energy is from the elements' crystals and molecules, whose runs had their own cutoff and k-meshes, with no correction. The electrons' responses are plain r²SCAN's. ε∞ is from our DFT code, by perturbation theory on a 3×3×3 mesh, with the cells as VASP had relaxed them. The ions' part of κ is VASP's, with Born charges from a finite field at one k-point. The spectrum is VASP's, of independent electrons on a 3×3×3 mesh, with the empty bands raised by HSE06's shift. Tauc's line is fitted where α is 30,000 to 200,000 per cm, and no gap is given where it ends well below the cells' lowest transitions. The index is at 633 nm, from our DFT code's ε∞, with that spectrum's dispersion.", "check_against_measurements": {"summary": "Against measurements on dense films and bulk glasses of oxides and oxynitrides, this method's mean error, and its root-mean-square error in a change, were: density 1% low and 5% (45 cases); Young's modulus 18% low and 21% (29 cases); index 1% high and 3% (34 cases); dielectric constant κ 3% low and 37% (76 cases); Tauc gap 13% low and 23% (31 cases, and 1 with no value). Over amorphous materials of all sorts, they were 1% high and 2% for 50 bond lengths, and 1% high and 13% for 53 coordination numbers. No formation energy or thermal conductivity was compared. Those cases had ε∞ from VASP's finite field at one k-point, so the index and κ with our DFT code's ε∞ haven't been compared with measurements.", "properties": {"density": {"bar": "met", "least_change_taken_as_resolved": "12%"}, "Young's modulus": {"bar": "missed, with an error in a change of 21% (23% among films), against a bar of 11% and 64% for predicting no change", "least_change_taken_as_resolved": "26%"}, "refractive index": {"bar": "missed, with an error in a change of 4.1% among films, against a bar of 3.5% and 19% for predicting no change", "least_change_taken_as_resolved": "7%"}, "dielectric constant κ": {"bar": "missed, with an error in a change of 37% (45% among films), against a bar of 15% and 90% for predicting no change", "least_change_taken_as_resolved": "57%"}, "mean bond length": {"bar": "missed, with an error in a change of 2.7% among films, against a bar of 2% and 22% for predicting no change", "least_change_taken_as_resolved": "4%"}, "mean coordination number": {"bar": "missed, with an error in a change of 13% (15% among films), against a bar of 10% and 69% for predicting no change", "least_change_taken_as_resolved": "17%"}}}, "atoms_in_the_cell": {"In": 32, "O": 59, "Zn": 11}, "density_g_per_cm3": 6.615, "youngs_modulus_gpa": 106.734, "mean_coordination": 5.279, "mean_bond_length_angstrom": 2.138, "formation_energy_ev_per_atom": -1.711, "static_dielectric_constant": 15.86, "refractive_index": 2.239, "bulk_modulus_gpa": 107.213, "shear_modulus_gpa": 40.003, "electronic_dielectric_constant": 4.591, "hse06_gap_between_levels_at_gamma_ev": 1.968, "failures": [], "structure_from_the_learned_potential": {"cubic_cell_side_angstrom": 11.053, "positions_angstrom": {"In": [[4.728, 9.058, 3.839], [5.166, 1.136, 4.789], [5.736, 2.983, 10.743], [3.477, 5.545, 10.369], [7.838, 3.757, 3.012], [9.76, 7.572, 5.998], [11.033, 1.721, 3.482], [2.939, 0.396, 2.19], [5.884, 7.137, 0.738], [6.583, 6.011, 8.538], [8.611, 2.848, 8.723], [10.493, 10.147, 7.758], [4.412, 5.084, 2.736], [8.325, 1.231, 5.905], [2.603, 10.495, 9.992], [0.643, 4.637, 2.144], [6.93, 6.882, 3.869], [6.23, 3.832, 5.785], [10.871, 9.994, 0.151], [8.548, 4.892, 0.145], [2.696, 2.848, 0.221], [1.86, 7.516, 7.905], [0.464, 4.535, 9.505], [2.218, 7.991, 1.391], [0.783, 1.724, 7.716], [10.083, 3.912, 5.85], [7.971, 10.974, 9.766], [2.487, 3.285, 4.727], [1.38, 6.608, 4.554], [9.322, 7.472, 9.335], [1.645, 10.237, 4.689], [7.145, 9.221, 6.838]], "O": [[6.51, 5.609, 2.142], [2.42, 5.046, 3.513], [6.386, 9.854, 8.696], [7.222, 4.348, 9.555], [9.04, 0.793, 8.036], [7.209, 10.89, 0.739], [1.367, 2.568, 9.674], [2.718, 7.208, 6.033], [4.964, 11.048, 2.973], [6.769, 1.642, 9.41], [7.666, 6.903, 10.692], [9.757, 3.306, 10.431], [0.097, 10.734, 3.309], [7.335, 3.12, 1.039], [2.088, 5.737, 8.815], [4.335, 4.108, 0.916], [2.761, 9.323, 2.933], [1.338, 8.631, 10.724], [3.701, 0.699, 8.55], [1.586, 0.155, 0.656], [0.346, 3.705, 4.15], [2.232, 1.309, 3.929], [9.115, 9.619, 6.213], [10.828, 5.847, 5.766], [6.37, 8.478, 2.344], [4.251, 9.543, 0.058], [1.681, 4.808, 0.286], [4.153, 1.384, 0.621], [4.116, 3.632, 9.524], [6.056, 8.229, 5.415], [5.092, 2.242, 6.673], [3.187, 9.027, 8.404], [2.17, 2.922, 6.712], [0.659, 0.013, 9.181], [8.125, 3.297, 6.728], [8.895, 7.711, 3.979], [3.792, 10.391, 5.332], [0.417, 8.477, 4.87], [5.476, 5.456, 6.892], [9.402, 9.462, 9.634], [6.984, 2.22, 4.445], [8.055, 7.273, 7.605], [4.686, 6.836, 3.902], [0.972, 2.587, 1.627], [10.6, 3.497, 7.854], [0.75, 6.836, 2.465], [9.689, 8.831, 1.583], [5.073, 6.873, 9.717], [6.586, 0.1, 6.19], [1.208, 10.874, 6.643], [3.831, 6.733, 1.126], [10.299, 1.73, 5.598], [9.51, 5.103, 2.04], [9.636, 0.616, 0.108], [7.623, 5.042, 4.646], [10.899, 8.013, 7.83], [4.563, 3.488, 4.255], [10.198, 5.951, 10.257], [9.151, 2.143, 2.822]], "Zn": [[7.896, 9.347, 1.608], [3.652, 2.769, 7.911], [3.173, 10.541, 7.132], [4.558, 6.764, 5.873], [5.334, 10.863, 0.952], [5.648, 0.789, 7.982], [9.827, 6.99, 2.263], [8.343, 1.427, 1.29], [4.891, 8.83, 9.403], [10.055, 9.274, 3.632], [0.001, 1.913, 11.033]]}}, "structure_relaxed_by_dft": {"cubic_cell_side_angstrom": 11.024, "positions_angstrom": {"In": [[4.768, 9.043, 3.812], [5.156, 1.122, 4.768], [5.689, 2.912, 10.775], [3.432, 5.491, 10.328], [7.873, 3.645, 3.033], [9.726, 7.587, 5.949], [0.033, 1.696, 3.541], [2.965, 0.395, 2.215], [5.68, 7.32, 0.703], [6.454, 5.927, 8.38], [8.557, 2.944, 8.751], [10.507, 10.107, 7.728], [4.425, 5.039, 2.687], [8.329, 1.23, 5.946], [2.7, 10.434, 9.987], [0.668, 4.601, 2.184], [6.94, 6.869, 3.717], [6.196, 3.802, 5.719], [10.912, 10.005, 0.091], [8.357, 4.987, 0.306], [2.649, 2.755, 0.199], [1.84, 7.525, 7.924], [0.356, 4.604, 9.575], [2.167, 7.951, 1.397], [0.72, 1.74, 7.757], [10.084, 3.921, 5.876], [7.993, 11.011, 9.716], [2.521, 3.277, 4.756], [1.394, 6.594, 4.561], [9.176, 7.512, 9.332], [1.675, 10.161, 4.687], [7.1, 9.2, 6.788]], "O": [[6.534, 5.641, 1.89], [2.452, 5.03, 3.55], [6.409, 9.879, 8.652], [7.154, 4.478, 9.638], [9.1, 0.879, 8.037], [7.25, 10.752, 0.68], [1.253, 2.578, 9.692], [2.705, 7.233, 6.038], [4.976, 0.022, 2.948], [6.775, 1.709, 9.362], [7.645, 7.404, 10.919], [9.631, 3.417, 10.491], [0.169, 10.704, 3.297], [7.276, 2.997, 1.108], [2.006, 5.731, 8.818], [4.255, 3.979, 0.95], [2.797, 9.265, 2.927], [1.406, 8.587, 10.64], [3.721, 0.698, 8.549], [1.677, 0.091, 0.667], [0.369, 3.69, 4.169], [2.285, 1.306, 3.958], [9.077, 9.626, 6.217], [10.769, 5.849, 5.709], [6.365, 8.513, 2.361], [4.409, 9.331, 0.086], [1.632, 4.779, 0.305], [4.173, 1.271, 0.514], [4.102, 3.613, 9.504], [6.037, 8.171, 5.384], [5.041, 2.236, 6.634], [3.225, 9.011, 8.367], [2.118, 2.916, 6.725], [0.737, 10.985, 9.161], [8.074, 3.358, 6.738], [8.882, 7.697, 3.936], [3.82, 10.351, 5.315], [0.409, 8.455, 4.847], [5.329, 5.366, 6.798], [9.407, 9.494, 9.563], [7.015, 2.175, 4.458], [7.947, 7.241, 7.596], [4.72, 6.776, 3.822], [0.999, 2.536, 1.663], [10.529, 3.575, 7.893], [0.765, 6.785, 2.485], [9.804, 8.803, 1.537], [5.049, 6.818, 9.637], [6.574, 0.114, 6.176], [1.217, 10.857, 6.615], [3.738, 6.638, 1.109], [10.3, 1.756, 5.644], [9.495, 5.056, 2.107], [9.635, 0.633, 0.107], [7.513, 5.026, 4.544], [10.83, 7.96, 7.813], [4.584, 3.416, 4.19], [10.007, 6.01, 10.325], [9.181, 2.051, 2.831]], "Zn": [[7.93, 8.993, 1.196], [3.625, 2.763, 7.891], [3.169, 10.546, 7.107], [4.53, 6.769, 5.787], [5.393, 10.761, 0.977], [5.647, 0.804, 7.956], [9.84, 6.96, 2.239], [8.292, 1.263, 1.375], [4.954, 8.782, 9.279], [10.046, 9.254, 3.523], [10.894, 2.047, 0.086]]}}, "run_times": ["melt and quench on the learned potential PET-MAD-S 1.6, 6 runs (100 to 102 atoms): 2,387 to 3,920 s each on 16 vCPUs (AMD EPYC, Intel Xeon).", "r²SCAN response to a field in our DFT code, 4 runs (100 to 102 atoms): 31 to 38 s each on one H100."]}